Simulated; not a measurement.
{"material": "amorphous Ge₀.₇Si₀.₃O₂ on monolayer WSe₂", "family": "amorphous insulators on monolayer channels", "design": {"channel": "WSe2", "host": "Ge", "guest": "Si", "share": 0.3, "nitrogen": 0}, "what": "one periodic stack of amorphous Ge₀.₇Si₀.₃O₂ and monolayer WSe₂, with two interfaces", "formula": "W12Ge32H8O96Se24Si14", "method": "A stack is periodic, with one perfect trigonal prismatic sheet of 12 formula units between the two faces of a film of the insulator. The film was melted and quenched alone by the learned potential PET-MAD, with every mass set to 25 u, and four hydrogens on each face, which extra anions balance (two H₂O in an oxide). Restraints kept it within 21 Å, the anions apart, and each hydrogen on an anion near its face. That potential, with D3's dispersion, laid the sheet on the film and set the stack's height. Then r²SCAN+rVV10 relaxed its atoms for up to about eight steps at Γ, and r²SCAN at one other k-point lined up the sheet and the film's middle by the potentials at their atoms. The insulator's edges are medians over 6 cells of the glass alone, which PET-MAD quenched and r²SCAN relaxed. They are from PBE0 with 1/ε∞ of exact exchange, in one snapshot of PET-MAD's zero-point and 300 K vibrations. The sheet is cut from the 2H crystal, as r²SCAN+rVV10 relaxes that. Its edges are the free sheet's in HSE06, each moved as spin–orbit coupling moves r²SCAN's. The code is our DFT code, but for the crystal, the spin–orbit shifts and the glass's ε∞, which are VASP's. VASP is version 6.6.1, in our patched build r9 for the channel, and its unpatched build for the permittivity. Stacks and cells of the glass are tested by their structures, with limits of our own, and those that fail are left out of the means. A stack fails if its film flew apart in the melt, if its film is polarised, if it holds a molecule of N₂, or if it partly crystallised. A cell of the glass fails for either of the last two reasons, and also counts as partly crystallised if neighbouring cations' bond-order vectors q₆ overlap by over 0.5 on average. One with a bond between two anions is also run in r²SCAN on 2×2×2 k-points, and fails unless it has a gap of at least 0.5 eV there. Any that fail several tests are counted under only one. The method's own check against measurements was made without these tests. A film counts as polarised if its ions' formal charges, such as −2 for O, add up to a dipole of over 15 e Å, or if its potential varies by over 1 eV with depth. That potential is r²SCAN's at the atoms, less the bulk glass's, averaged over each of six layers 3 Å deep, and without the part that the two surfaces share in the median of this design's films.", "check_against_measurements": {"summary": "This method failed its check, against 20 barriers for holes by photoemission on MoS₂ and WS₂ of one or more layers. A change of insulator was 1.31 eV off (root mean square), where 0.5 was allowed and predicting no change gives 1.28. The values were 1.0 eV off, and the worst, one each of TiO₂ and ZnO, 2.5 eV. Three changes of channel on silica were 0.95 eV off, against 0.57. Six conduction edges by internal photoemission were from 0.4 eV too low to 1.4 eV too high. These figures are from before hydrogen was tethered to the anions in the melt. The channel's gap, which the barrier for electrons subtracts, is unchecked, as are the density, the permittivity and the bonds.", "properties": {}}, "caveats": ["A stack has a gap if r²SCAN gives it over 0.3 eV at its one k-point. The others are averaged in, and the mean is unsound if they are the majority.", "By our own rule, a cell is partly crystallised if its cations' strongest Bragg peak is over half a perfect crystal's. Glassy ones have 0.15 to 0.4 of it, and some lie between.", "The hybrid's gaps of these glasses can miss those of real films by about 2 eV either way. Silica's is 9.9 eV against a measured 8.9 (Afanas'ev and Stesmans, 2000).", "The quick quench leaves defects in some films, such as molecules of water, or silicon with under four anions."], "caution": "Some of these results are doubtful; see the notes after them.", "this_stack": {"electron_barrier_ev": 0.267, "hole_barrier_ev": 5.416, "r2scan_gap_at_one_k_point_ev": 1.64}, "mean_of_all_stacks": {"electron_barrier_ev": 0.354, "hole_barrier_ev": 5.329, "percent_with_a_gap": 100.0}, "stacks_in_the_mean": "9 of 16", "partly_crystallised": false, "strongest_bragg_peak_of_the_cations": 0.253, "closest_pair_across_without_hydrogen": {"atoms": "Se–O", "angstrom": 3.09}, "hydrogens_on_no_anion": 0, "oxygens_with_two_or_more_hydrogens": 1, "silicons_with_under_four_anions": 0, "quench_ps": 14.4, "structure_from_learned_potential": {"lattice_angstrom": [[11.424, 0.0, 0.0], [-5.712, 9.894, 0.0], [0.0, 0.0, 28.781]], "sites_fractional": [["W", 0.1605, 0.6499, 0.0571], ["Se", 0.8277, 0.3176, 0.9997], ["Se", 0.8278, 0.3158, 0.1158], ["W", 0.3278, 0.9837, 0.0576], ["Se", 0.993, 0.6494, 0.9997], ["Se", 0.9952, 0.6509, 0.1156], ["W", 0.1614, 0.1502, 0.0572], ["Se", 0.8263, 0.8153, 0.0002], ["Se", 0.8275, 0.8171, 0.1147], ["W", 0.3261, 0.4823, 0.0566], ["Se", 0.9947, 0.1502, 0.9994], ["Se", 0.9943, 0.1505, 0.1148], ["W", 0.4941, 0.8168, 0.0567], ["Se", 0.1602, 0.4835, 0.999], ["Se", 0.1611, 0.4837, 0.1147], ["W", 0.4944, 0.3158, 0.058], ["Se", 0.1613, 0.9834, 0.9997], ["Se", 0.1611, 0.984, 0.1153], ["W", 0.66, 0.6485, 0.0576], ["Se", 0.3288, 0.3163, 0.9995], ["Se", 0.327, 0.3172, 0.1151], ["W", 0.8278, 0.9841, 0.057], ["Se", 0.4945, 0.6494, 0.9992], ["Se", 0.4913, 0.648, 0.1137], ["W", 0.6612, 0.1508, 0.0574], ["Se", 0.3274, 0.8172, 0.9993], ["Se", 0.328, 0.8164, 0.1149], ["W", 0.8281, 0.4826, 0.0584], ["Se", 0.4943, 0.1503, 0.9997], ["Se", 0.4946, 0.1496, 0.1156], ["W", 0.9948, 0.8169, 0.0575], ["Se", 0.662, 0.4818, 0.0011], ["Se", 0.6605, 0.4831, 0.116], ["W", 0.9941, 0.3171, 0.0572], ["Se", 0.6614, 0.9841, 0.9992], ["Se", 0.6609, 0.9838, 0.1141], ["O", 0.3556, 0.3503, 0.8098], ["Si", 0.0174, 0.154, 0.8257], ["O", 0.9769, 0.5215, 0.3534], ["O", 0.1877, 0.0452, 0.632], ["O", 0.7867, 0.1123, 0.6084], ["O", 0.3614, 0.9936, 0.5829], ["O", 0.8427, 0.6431, 0.6228], ["O", 0.3674, 0.4849, 0.3087], ["O", 0.4972, 0.3874, 0.2451], ["Ge", 0.7572, 0.834, 0.4237], ["O", 0.8041, 0.3611, 0.624], ["Ge", 0.2945, 0.474, 0.6235], ["O", 0.6042, 0.2781, 0.458], ["O", 0.9993, 0.4945, 0.558], ["Ge", 0.8886, 0.4334, 0.5123], ["O", 0.7336, 0.8887, 0.2785], ["O", 0.7641, 0.0358, 0.7323], ["O", 0.7533, 0.2979, 0.3716], ["O", 0.0278, 0.7685, 0.833], ["Ge", 0.6002, 0.3446, 0.2816], ["O", 0.4369, 0.2588, 0.8915], ["O", 0.4303, 0.6048, 0.6525], ["O", 0.9624, 0.4213, 0.46], ["Ge", 0.4568, 0.6972, 0.4047], ["O", 0.3003, 0.0716, 0.3539], ["Si", 0.2323, 0.6221, 0.782], ["Ge", 0.4714, 0.2984, 0.4777], ["O", 0.6331, 0.8017, 0.1944], ["Ge", 0.8455, 0.5123, 0.6533], ["Ge", 0.8515, 0.6327, 0.4497], ["Ge", 0.7364, 0.9036, 0.8424], ["O", 0.0161, 0.5754, 0.6654], ["O", 0.2479, 0.8575, 0.6731], ["Ge", 0.1083, 0.9255, 0.4689], ["O", 0.6022, 0.823, 0.4305], ["Si", 0.9989, 0.6567, 0.7934], ["O", 0.9698, 0.8967, 0.903], ["Ge", 0.7286, 0.4041, 0.7586], ["O", 0.6185, 0.9246, 0.8126], ["O", 0.3715, 0.2605, 0.4272], ["O", 0.5197, 0.4604, 0.4948], ["O", 0.6499, 0.1511, 0.6737], ["O", 0.1383, 0.0313, 0.4207], ["O", 0.8185, 0.8896, 0.6019], ["O", 0.7576, 0.7125, 0.4592], ["O", 0.6934, 0.3424, 0.2313], ["O", 0.4596, 0.7618, 0.3505], ["Ge", 0.6572, 0.1065, 0.7308], ["O", 0.5261, 0.7578, 0.7384], ["O", 0.3602, 0.7598, 0.8016], ["Ge", 0.9339, 0.1509, 0.7201], ["Si", 0.7928, 0.2234, 0.645], ["O", 0.3623, 0.5186, 0.8758], ["O", 0.5729, 0.3644, 0.782], ["Si", 0.2699, 0.4129, 0.8347], ["O", 0.1138, 0.764, 0.5907], ["Ge", 0.8191, 0.9616, 0.3295], ["O", 0.791, 0.5394, 0.3993], ["Ge", 0.4929, 0.5449, 0.5404], ["Ge", 0.5428, 0.6101, 0.8716], ["O", 0.2165, 0.6151, 0.3132], ["Ge", 0.7422, 0.7199, 0.6193], ["Si", 0.497, 0.4512, 0.7826], ["O", 0.2596, 0.7089, 0.5276], ["O", 0.8451, 0.5335, 0.7942], ["O", 0.2231, 0.4777, 0.4926], ["O", 0.0256, 0.1399, 0.5943], ["O", 0.6045, 0.5327, 0.9082], ["Si", 0.3222, 0.6408, 0.4943], ["O", 0.6347, 0.7836, 0.8858], ["O", 0.5059, 0.3493, 0.34], ["O", 0.8501, 0.0499, 0.5279], ["O", 0.9938, 0.0531, 0.3186], ["O", 0.6136, 0.0247, 0.2255], ["O", 0.7293, 0.1235, 0.445], ["Ge", 0.5316, 0.6426, 0.7008], ["O", 0.208, 0.5621, 0.6139], ["Ge", 0.416, 0.4241, 0.3565], ["O", 0.0475, 0.329, 0.3121], ["O", 0.231, 0.2565, 0.3622], ["O", 0.7413, 0.467, 0.7025], ["Ge", 0.0974, 0.4766, 0.3449], ["O", 0.7662, 0.2707, 0.5292], ["Ge", 0.1199, 0.1489, 0.6427], ["Ge", 0.0929, 0.3847, 0.4538], ["O", 0.2248, 0.638, 0.7262], ["O", 0.3326, 0.4946, 0.2119], ["O", 0.8777, 0.9959, 0.4387], ["Si", 0.3754, 0.0354, 0.5288], ["O", 0.0538, 0.2231, 0.4705], ["Ge", 0.9804, 0.8875, 0.8423], ["O", 0.4994, 0.9774, 0.7482], ["O", 0.2483, 0.4938, 0.793], ["O", 0.4665, 0.668, 0.5144], ["O", 0.022, 0.7609, 0.4476], ["Ge", 0.4279, 0.0473, 0.3327], ["Si", 0.8652, 0.0421, 0.584], ["O", 0.8224, 0.5375, 0.5], ["O", 0.3344, 0.6951, 0.4412], ["Si", 0.954, 0.068, 0.4863], ["O", 0.0082, 0.2093, 0.7746], ["Ge", 0.1486, 0.636, 0.5743], ["O", 0.0955, 0.5964, 0.8071], ["O", 0.4375, 0.7531, 0.2608], ["O", 0.9203, 0.2645, 0.6815], ["O", 0.3933, 0.1866, 0.5237], ["O", 0.3515, 0.4329, 0.5729], ["O", 0.6934, 0.7183, 0.6771], ["Ge", 0.6508, 0.1708, 0.4867], ["Ge", 0.3565, 0.4023, 0.2551], ["O", 0.5169, 0.0416, 0.3813], ["O", 0.0429, 0.7334, 0.7434], ["O", 0.019, 0.0798, 0.6925], ["O", 0.0822, 0.0538, 0.8234], ["O", 0.2495, 0.9376, 0.4954], ["O", 0.2229, 0.3224, 0.6554], ["O", 0.7703, 0.0732, 0.3498], ["O", 0.5302, 0.1627, 0.2909], ["O", 0.4557, 0.5412, 0.401], ["O", 0.7509, 0.4656, 0.3099], ["Si", 0.8141, 0.4544, 0.3585], ["O", 0.5722, 0.5906, 0.8128], ["Ge", 0.114, 0.2213, 0.3125], ["Si", 0.5009, 0.8509, 0.7741], ["O", 0.1531, 0.4371, 0.3968], ["Ge", 0.2225, 0.9166, 0.6199], ["O", 0.8227, 0.8313, 0.8153], ["Ge", 0.6029, 0.8746, 0.2431], ["Ge", 0.1339, 0.7055, 0.6997], ["O", 0.3453, 0.8859, 0.3082], ["O", 0.8712, 0.0713, 0.8534], ["O", 0.6321, 0.6225, 0.5759], ["O", 0.481, 0.4916, 0.7303], ["O", 0.209, 0.2416, 0.2626], ["O", 0.0317, 0.9891, 0.5057], ["Si", 0.262, 0.1466, 0.3926], ["O", 0.5093, 0.0338, 0.5104], ["Si", 0.36, 0.752, 0.309], ["O", 0.7351, 0.2552, 0.7646], ["O", 0.1275, 0.2897, 0.854], ["O", 0.7876, 0.8239, 0.3645], ["Ge", 0.6922, 0.1325, 0.3868], ["H", 0.6308, 0.294, 0.2066], ["H", 0.3606, 0.5843, 0.2242], ["H", 0.5957, 0.0762, 0.2488], ["H", 0.6768, 0.7526, 0.2044], ["H", 0.3544, 0.2242, 0.9091], ["H", 0.9382, 0.8084, 0.9162], ["H", 0.5505, 0.434, 0.9041], ["H", 0.4092, 0.2522, 0.8593]]}, "structure_after_r2scan": {"lattice_angstrom": [[11.424, 0.0, 0.0], [-5.712, 9.894, 0.0], [0.0, 0.0, 28.781]], "sites_fractional": [["W", 0.1606, 0.5996, 0.0529], ["Se", 0.8272, 0.2668, 0.9947], ["Se", 0.8268, 0.2656, 0.1111], ["W", 0.327, 0.9328, 0.053], ["Se", 0.9936, 0.5995, 0.9951], ["Se", 0.9942, 0.5993, 0.1112], ["W", 0.1599, 0.0991, 0.053], ["Se", 0.8263, 0.7645, 0.9958], ["Se", 0.8261, 0.7661, 0.1107], ["W", 0.3264, 0.4331, 0.0526], ["Se", 0.9944, 0.1005, 0.9946], ["Se", 0.9933, 0.0995, 0.1109], ["W", 0.4941, 0.767, 0.0523], ["Se", 0.1598, 0.4331, 0.9946], ["Se", 0.1603, 0.4328, 0.1109], ["W", 0.4934, 0.2655, 0.053], ["Se", 0.1603, 0.9326, 0.995], ["Se", 0.1608, 0.9332, 0.1112], ["W", 0.6593, 0.598, 0.0528], ["Se", 0.3264, 0.2656, 0.995], ["Se", 0.3269, 0.2668, 0.1109], ["W", 0.8274, 0.9337, 0.0524], ["Se", 0.4935, 0.5997, 0.9947], ["Se", 0.4935, 0.5999, 0.11], ["W", 0.6604, 0.1001, 0.0527], ["Se", 0.3266, 0.7664, 0.9946], ["Se", 0.3281, 0.7663, 0.111], ["W", 0.8272, 0.4326, 0.0532], ["Se", 0.4932, 0.0992, 0.9948], ["Se", 0.4938, 0.0994, 0.111], ["W", 0.9944, 0.7661, 0.0533], ["Se", 0.6605, 0.4316, 0.9952], ["Se", 0.6597, 0.432, 0.1111], ["W", 0.9936, 0.2664, 0.0528], ["Se", 0.6611, 0.9341, 0.9942], ["Se", 0.6608, 0.9334, 0.11], ["O", 0.3485, 0.3611, 0.808], ["Si", 0.0149, 0.1723, 0.8268], ["O", 0.9715, 0.506, 0.3544], ["O", 0.1807, 0.0584, 0.6324], ["O", 0.7845, 0.1256, 0.6115], ["O", 0.357, 0.0052, 0.5858], ["O", 0.8238, 0.644, 0.6212], ["O", 0.3779, 0.4908, 0.306], ["O", 0.5156, 0.3909, 0.2484], ["Ge", 0.7547, 0.8454, 0.4219], ["O", 0.7996, 0.3743, 0.6246], ["Ge", 0.2965, 0.4954, 0.6246], ["O", 0.5901, 0.2858, 0.4597], ["O", 0.9929, 0.5095, 0.5597], ["Ge", 0.886, 0.4476, 0.5129], ["O", 0.7227, 0.9522, 0.2815], ["O", 0.7644, 0.0525, 0.7325], ["O", 0.7339, 0.3009, 0.3779], ["O", 0.0201, 0.7861, 0.831], ["Ge", 0.598, 0.3271, 0.2843], ["O", 0.4829, 0.2897, 0.8888], ["O", 0.4245, 0.6278, 0.6556], ["O", 0.9605, 0.4307, 0.4616], ["Ge", 0.4555, 0.704, 0.4036], ["O", 0.3319, 0.0866, 0.3786], ["Si", 0.226, 0.6369, 0.7846], ["Ge", 0.4684, 0.3174, 0.4839], ["O", 0.5895, 0.7514, 0.2123], ["Ge", 0.8411, 0.5247, 0.6539], ["Ge", 0.8562, 0.6466, 0.4469], ["Ge", 0.7316, 0.9223, 0.8419], ["O", 0.014, 0.5917, 0.6629], ["O", 0.2384, 0.8684, 0.6747], ["Ge", 0.1045, 0.9405, 0.4704], ["O", 0.598, 0.8286, 0.4312], ["Si", 0.9893, 0.6682, 0.7943], ["O", 0.9455, 0.9106, 0.8998], ["Ge", 0.7243, 0.4157, 0.7601], ["O", 0.6127, 0.9453, 0.8131], ["O", 0.3532, 0.2829, 0.4385], ["O", 0.5353, 0.4826, 0.5016], ["O", 0.6479, 0.1677, 0.6754], ["O", 0.1274, 0.0498, 0.4238], ["O", 0.8355, 0.9142, 0.611], ["O", 0.7559, 0.7195, 0.4545], ["O", 0.6699, 0.2815, 0.2366], ["O", 0.4655, 0.7626, 0.348], ["Ge", 0.6547, 0.12, 0.7321], ["O", 0.5203, 0.7701, 0.7418], ["O", 0.3511, 0.7797, 0.802], ["Ge", 0.9343, 0.1718, 0.7219], ["Si", 0.7905, 0.2394, 0.6468], ["O", 0.3722, 0.5251, 0.8779], ["O", 0.5648, 0.3723, 0.7801], ["Si", 0.2715, 0.4263, 0.837], ["O", 0.1098, 0.7795, 0.5901], ["Ge", 0.8253, 0.9892, 0.3292], ["O", 0.8025, 0.5566, 0.3958], ["Ge", 0.4983, 0.5728, 0.542], ["Ge", 0.5516, 0.6234, 0.8707], ["O", 0.2177, 0.6163, 0.3187], ["Ge", 0.742, 0.74, 0.6223], ["Si", 0.4903, 0.4607, 0.7816], ["O", 0.2472, 0.7178, 0.5238], ["O", 0.8358, 0.5439, 0.7968], ["O", 0.2178, 0.485, 0.4936], ["O", 0.026, 0.1631, 0.5951], ["O", 0.6417, 0.5657, 0.9022], ["Si", 0.3131, 0.6485, 0.4923], ["O", 0.6286, 0.7975, 0.8833], ["O", 0.516, 0.359, 0.3457], ["O", 0.8383, 0.0494, 0.5325], ["O", 0.9966, 0.0575, 0.3139], ["O", 0.6055, 0.0146, 0.2065], ["O", 0.733, 0.1406, 0.4514], ["Ge", 0.5268, 0.6579, 0.7033], ["O", 0.211, 0.5824, 0.6117], ["Ge", 0.4245, 0.4352, 0.3552], ["O", 0.0634, 0.3352, 0.3093], ["O", 0.2409, 0.2603, 0.3614], ["O", 0.7429, 0.4822, 0.7042], ["Ge", 0.0982, 0.4707, 0.3461], ["O", 0.7586, 0.2898, 0.5316], ["Ge", 0.1193, 0.1681, 0.6435], ["Ge", 0.0852, 0.3852, 0.4563], ["O", 0.2156, 0.6461, 0.7282], ["O", 0.3453, 0.4827, 0.2071], ["O", 0.8693, 0.0023, 0.4427], ["Si", 0.3736, 0.0533, 0.5323], ["O", 0.0432, 0.2278, 0.4781], ["Ge", 0.9688, 0.902, 0.8403], ["O", 0.4947, 0.9909, 0.7471], ["O", 0.2492, 0.5146, 0.7977], ["O", 0.4582, 0.6813, 0.5127], ["O", 0.026, 0.7773, 0.4479], ["Ge", 0.43, 0.0443, 0.3451], ["Si", 0.8652, 0.057, 0.5881], ["O", 0.8244, 0.5536, 0.4978], ["O", 0.3265, 0.6969, 0.4383], ["Si", 0.9426, 0.0705, 0.4907], ["O", 0.0082, 0.2327, 0.7759], ["Ge", 0.1448, 0.6518, 0.5732], ["O", 0.0876, 0.6104, 0.8084], ["O", 0.4205, 0.7926, 0.2627], ["O", 0.919, 0.2848, 0.6832], ["O", 0.3972, 0.2071, 0.5309], ["O", 0.3639, 0.4573, 0.5762], ["O", 0.6888, 0.7306, 0.6797], ["Ge", 0.6449, 0.1862, 0.4893], ["Ge", 0.3718, 0.4036, 0.2536], ["O", 0.5397, 0.0242, 0.3824], ["O", 0.0282, 0.736, 0.7427], ["O", 0.0214, 0.103, 0.6938], ["O", 0.0747, 0.0685, 0.8223], ["O", 0.2498, 0.9624, 0.4972], ["O", 0.2239, 0.3419, 0.6554], ["O", 0.8243, 0.1179, 0.362], ["O", 0.5146, 0.1521, 0.3002], ["O", 0.4523, 0.5469, 0.4008], ["O", 0.7519, 0.4561, 0.3086], ["Si", 0.8119, 0.4536, 0.3589], ["O", 0.5683, 0.601, 0.8107], ["Ge", 0.125, 0.2238, 0.3107], ["Si", 0.4938, 0.8669, 0.7756], ["O", 0.1411, 0.4204, 0.3987], ["Ge", 0.2158, 0.9291, 0.6215], ["O", 0.8146, 0.8515, 0.8111], ["Ge", 0.5867, 0.8839, 0.242], ["Ge", 0.1268, 0.7142, 0.7008], ["O", 0.3189, 0.88, 0.3267], ["O", 0.8658, 0.0906, 0.8524], ["O", 0.6366, 0.6824, 0.5745], ["O", 0.4753, 0.5021, 0.729], ["O", 0.2259, 0.2432, 0.263], ["O", 0.0211, 0.9915, 0.5092], ["Si", 0.265, 0.1655, 0.4011], ["O", 0.506, 0.049, 0.5139], ["Si", 0.3522, 0.7612, 0.3135], ["O", 0.7322, 0.2678, 0.7661], ["O", 0.1272, 0.3049, 0.8556], ["O", 0.7846, 0.8444, 0.3621], ["Ge", 0.7073, 0.1437, 0.3918], ["H", 0.693, 0.3448, 0.2112], ["H", 0.4231, 0.5729, 0.2031], ["H", 0.6226, 0.0986, 0.2219], ["H", 0.679, 0.7713, 0.2035], ["H", 0.4105, 0.2565, 0.9114], ["H", 0.9086, 0.8231, 0.9148], ["H", 0.5993, 0.4671, 0.8982], ["H", 0.4393, 0.2618, 0.8588]]}, "definitions": "The barrier for holes is the channel's valence edge less the insulator's, and that for electrons is the insulator's conduction edge less the channel's. By our own rule, the glass's valence edge passes over one filled level for every 20 anions, which in oxides usually puts it 0.2 to 0.7 eV under the highest, and with nitrogen can put it further. Its conduction edge passes over up to as many empty levels that are spread over fewer than ten atoms.", "notes_on_the_results": {"caveats": ["The barriers rest on the dipoles of the film's faces, which the potential and the assumed amount of hydrogen set, and the standard errors leave that out. The potential feels no long-range field, and nothing keeps a film unpolarised. So a stack's barriers are for the film's middle, between faces whose own can differ by up to 1 eV in the stacks that count. An insulator that is grown on a sheet may meet it quite differently, and its screening of the sheet's gap isn't included."]}, "run_times": ["r²SCAN and HSE06 on the channel in our DFT code, 2 runs (3 to 12 atoms): 24 to 45 s each on 16 vCPUs (AMD EPYC, Intel Xeon).", "melt, quench and vibrations of the glass with PET-MAD, 6 runs (111 atoms): 1,515 to 1,641 s each on 4 vCPUs (AMD EPYC).", "r²SCAN relaxation of the glass in our DFT code, 6 runs (111 atoms): 100 to 684 s each on 16 vCPUs (AMD EPYC).", "levels of the glass in our DFT code, once with HSE06 and twice with dielectric-dependent PBE0, 6 runs (111 atoms): 326 to 715 s each on 16 vCPUs (AMD EPYC, Intel Xeon).", "melt and quench of the film with PET-MAD, 16 runs (150 atoms): 1,009 to 2,237 s each on 4 vCPUs (AMD EPYC, Intel Xeon).", "relaxation of the sheet on the film with PET-MAD and D3, 16 runs (186 atoms): 239 to 808 s each on 4 vCPUs (AMD EPYC, Intel Xeon).", "r²SCAN+rVV10 relaxation of the stack in our DFT code, 16 runs (186 atoms): 89 to 171 s each on 16 vCPUs (AMD EPYC, Intel Xeon)."]}